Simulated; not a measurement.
{"formula": "Ba2Ag2S3", "space_group": "C2/m", "property": "band gap under pressure", "method": {"name": "r²SCAN+rVV10, from cells of slightly less and more volume with the shape and atoms relaxed, at 0 K", "program": "dft", "known_error": "In our tests of r²SCAN on nine mostly stiff crystals without moments, the gap's dE/d ln V was on average 1.0 eV from the measured one and its dE/dP 7 meV per GPa, though a soft crystal's error per GPa can be many times that."}, "notes": ["The remaining notes are on the crystal's structure and ground state.", "r²SCAN+rVV10 puts Cu's and Ag's filled d levels too high, so such a compound's gap is typically 0.6 to 1.1 eV too narrow, and can close."], "values": {"gap_slope_with_pressure_meV_per_GPa": 20.3, "gap_slope_with_log_volume_eV": -1.07, "least_direct_gap_slope_with_log_volume_eV": -1.4, "hydrostatic_bulk_modulus_GPa": 52.8}, "structure": {"cell": {"a": 12.314, "b": 4.209, "c": 7.682, "beta": 118.16}, "sites": [["Ag", "4i", 0.2298, 0, 0.1089], ["Ba", "4i", 0.4367, 0, 0.6799], ["S", "2a", 0, 0, 0], ["S", "4i", 0.1712, 0, 0.6834]], "relaxed_in": "r²SCAN+rVV10", "starting_structure": "a calculated one from the Alexandria database"}, "ground_state": {"method": "r²SCAN+rVV10", "program": "dft", "energy_above_hull_meV_per_atom": 44, "band_gap_eV": 1.57, "magnetic_order": "none"}, "notes_on_the_results": {"notes": ["With 2% less and more volume (steps of 0.02 in ln V), and the shape and atoms relaxed, the pressure changes by +1.11 and −1.00 GPa, which is a bulk modulus of 52.8 GPa. Each 1% of volume changes a by 0.52%, b by 0.31% and c by 0.31%, and the angles too.", "The r²SCAN+rVV10 gap changes by +21 meV when squeezed and by −22 meV when stretched, so dE/d ln V is −1.07 eV and dE/dP is 20.3 meV per GPa.", "The least direct gap changes by +27 meV when squeezed and by −29 meV when stretched, so its dE/d ln V is −1.40 eV and its dE/dP is 26.6 meV per GPa."]}, "run_times": {"this_property": ["r²SCAN+rVV10 relaxation in a fixed cell, 7 runs (7 atoms, 225 k-points): from 6 s (1 step) to 16 s (4 steps) on 16 vCPUs (AMD EPYC), summing to 76 s.", "r²SCAN+rVV10 single point with band energies, 3 runs (7 atoms, bands at 62 k-points): from 12 s (60 k-points) to 12 s (54 k-points) on 4 vCPUs (AMD EPYC), summing to 36 s.", "Together these used 23 vCPU-minutes."]}}